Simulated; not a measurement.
{"formula": "FeCoNi2", "space_group": "Cmmm", "property": "optical response and colour of a metal", "method": {"name": "r²SCAN", "program": "dft", "known_error": "In our tests on 21 metals, its reflectance near 633 nm missed the measured one by 4 percentage points in the median, but by 19 to 28 in copper, TiN and AuAl₂, and in an earlier test by 38 in VN."}, "notes": ["The spectrum is that of independent particles, without local fields or spin–orbit coupling. The free electrons' damping isn't calculated, but taken as 0.1 eV. The transitions between bands are smeared by 0.1 eV, and their lifetimes, which would smooth peaks and dips, are left out.", "A reflectance is a flat surface's at normal incidence, and the colour is that of its mirror reflection in daylight. They and ε are means over polarisations. The film is free-standing and has that mean ε, and the sunlight is AM1.5G. The sphere is far smaller than the wavelength, and a value for a range is a mean over photon energy.", "These are the figures of the magnetic order that is given, and can change much with that order. The plasma energy and colour can be far off if the moments are false.", "The lowest plasmon is taken as the first energy at which ε₁ rises through zero with an ε₂ under 2, or under 5 if that zero is sharp. The strongest peak of energy loss can lie far higher. Over 8 eV ε₁ often grazes zero, so the plasmon can be many eV wide, and another zero could have counted. Its energy hasn't been tested against measurement.", "The remaining notes are on the crystal's structure and ground state.", "r²SCAN puts the magnetic metals Cr, Fe and Co too low in energy beside many of their compounds, so one that has been made can seem unstable, most of all where that element is among its competing phases.", "r²SCAN can give a metal moments that are too large, or that the real one lacks, and can choose the wrong order."], "caution": "The crystal's structure or ground state is in some doubt; see the notes after the results.", "structure": {"cell": {"a": 4.949, "b": 7.123, "c": 2.475}, "sites": [["Fe", "2a", 0, 0, 0], ["Co", "2b", 0.5, 0, 0], ["Ni", "4f", 0.25, 0.25, 0.5]], "relaxed_in": "r²SCAN", "starting_structure": "a calculated one from the Alexandria database"}, "values": {"unscreened_plasma_energy_of_free_electrons_eV": 6.93, "least_unscreened_plasma_energy_over_polarisations_eV": 6.72, "polarisation_of_plasmon_and_onset": "none, as they are those of the mean ε", "lowest_plasmon_eV": 11.67, "interband_onset_eV": null, "reflectance_percent": {"450 nm": 61, "550 nm": 62, "633 nm": 65, "650 nm": 65}, "permittivity_at_633_nm": {"ε1": -8.9, "ε2": 27}, "interband_ε2": {"0.5 eV": 24, "0.75 eV": 29, "1 eV": 31, "1.25 eV": 29, "1.5 eV": 28, "2 eV": 25, "3 eV": 16, "5 eV": 4.5}, "plasmonic_quality_−ε1/ε2_at_633_nm": 0.33, "colour_CIELAB": {"L*": 83, "a*": 2, "b*": 2, "C*": 2}, "sunlight_absorbed_by_an_opaque_piece_percent": 32, "daylight_through_a_10_nm_film_percent": 18, "width_of_hyperbolic_range_eV": 0.0, "absorption_of_a_small_sphere_in_water_um2_per_um3": {"400 to 700 nm": 13, "700 to 1350 nm": 4.3}, "mean_interband_ε2_from_800_to_2500_nm": 29}, "ground_state": {"method": "r²SCAN", "program": "dft", "energy_above_hull_meV_per_atom": 46, "magnetic_order": "ferromagnetic"}, "notes_on_the_results": {"notes": ["The free electrons' plasma energy is 6.93 eV (6.7 along a, 6.9 along b and 7.2 along c). With the transitions between bands, the lowest plasmon lies at 11.67 eV, where the mean ε₁ rises through zero and ε₂, with the free electrons' part, is 1.9.", "Up to 8 eV, the mean ε₂ of the transitions between bands has local peaks of 32 at 0.9 eV and 5.0 at 7.1 eV. It is already over 1 at 0.3 eV, the lowest energy that is looked at, so no onset is given. A clear window, in which it stays under 1 just above the plasmon, is looked for only where the plasmon lies under 5 eV.", "At 633 nm, depending on the polarisation, it reflects 65% along a, 64% along b and 66% along c, a contrast of 2 points.", "The absorption of a small sphere of it in water has no strong, clear peak between 0.5 and 5 eV, but rises to 117 μm² per μm³ by 5 eV. The sphere's plasmon needs ε₁ near −3.5 and a small ε₂.", "From 6.79 eV to 7.07 eV, ε₁ is negative for one polarisation and positive for another. But to count as hyperbolic it has to be larger in size than ε₂ in both, and no such range is 0.05 eV wide. Within that stretch it comes nearest at 6.96 eV, where ε is −0.83 + 4.5i along a, 0.47 + 4.7i along b and −1.1 + 4.3i along c.", "The remaining notes are on the crystal's structure and ground state.", "Another structure of this formula, one from Alexandria in space group P4/mmm, lies 23 meV per atom below the crystal."]}, "run_times": {"this_property": ["r²SCAN single point with independent-particle optics (4 atoms, 4,800 k-points, 2,400-point k-mesh for the optics, 75 bands, k·p interpolation between the k-points, spin-polarised): 2.4 min on 16 vCPUs (Intel Xeon)."]}}